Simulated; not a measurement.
{"property": "adsorption energy", "adsorbate": "SiMe3(NMe2)", "adsorbate_name": "(dimethylamino)trimethylsilane", "adsorbate_formula": "C5H15NSi", "surface": "bare ZrN(100)", "series": ["Adsorption of SiMe3(NMe2) on the bare (100) faces of cubic nitrides and carbides, changing the compound"], "definition": "The energy of the slab with one adsorbate, less those of the relaxed clean slab and the free adsorbate, so that a negative one means binding. It has no zero-point, thermal or spin–orbit term.", "method": "Plane-wave PAW DFT, with a dipole correction and Gaussian smearing of 0.2 eV, extrapolated to none. r²SCAN+rVV10 relaxed the slabs at a cutoff of 570 eV with a shifted 2×2 mesh, and their energies are single points with a Γ-centred 3×3 mesh. rev-vdW-DF2 and vdW-DF2 each relaxed the lowest structure and its references again, with no search of its own (so a looser form may be lower in it) and with the slab scaled to its own lattice, at 510 eV (570 for vdW-DF2). The free adsorbate is in a box, at Γ with 0.01 eV of smearing, relaxed from a conformer that the learned potential OrbMol chose. The DFT code's cutoffs are the middle of a smooth edge, and its single points have its search for lower electronic states. The slab's runs have no spin.", "slab": "The slab was cut from the bulk crystal, with 4 atomic layers. The lowest 2 are held at the bulk's places. Its cell has 52 Zr and 52 N, and one adsorbate on one side, which is 0.73 per nm².", "search": "The learned potential PET-MAD with D3 and another learned potential proposed poses from 240 starts and 48 further moves. DFT took a few steps in 10 trials, and went on to relax 3. The search was for the whole molecule, and didn't look for its reactions, whose products may lie much lower. Starts were put in contact, so a barrier may lie between the gas and a structure here.", "known_errors": "Against 5 measured energies of small molecules on RuO₂, IrO₂ and TiN, r²SCAN+rVV10 failed our check. It missed them by 0.47 eV on average (41% of their mean), mostly binding too strongly. The other methods' errors in the energies were 31% in rev-vdW-DF2, 17% in vdW-DF2 and 36% in RPBE. None of those adsorbates had Si. Against the RPA on its own structures, on Cu, Ru, Mo and TiN, r²SCAN+rVV10 bound molecules more strongly by 0.42 eV on average (44%, in 38 cases), and atoms and radicals by 0.45 eV (12%, in 17). rev-vdW-DF2 did so by 21% and 13%. In 70 random cases, two searches that were at least as thorough as this one differed by over 0.05 eV in five (by up to 1.2 eV, or about 50%), and in a sixth only one of them found a minimum with the molecule whole. So a lower structure is missed in a few per cent or more. In 25 cases, 1.3 to 2 times the area moved the energy by 0.02 eV on average (1%), and 0.19 at most. On ten metallic faces two more held layers moved CO's and O's energies by 0.06 eV on average (2%), and by 0.13 at most.", "adsorption_energy_eV": {"r²SCAN+rVV10": -1.38, "rev-vdW-DF2": -1.16, "vdW-DF2": -0.91}, "agreement": "The 3 functionals agree on the sign. They span 0.47 eV, or 34% of r²SCAN+rVV10's value.", "log10_of_the_desorption_rate_per_s": {"about": "Only an estimate, which takes the binding energy for the barrier. Its prefactor of 1e16 per second is assumed, and could be off by two or three powers of ten. Each 0.1 eV of error in the energy is about another, and r²SCAN+rVV10 mostly binds too strongly, so the true rate is probably higher, and may lie outside the range. A reaction may come first.", "150 °C": {"r²SCAN+rVV10": 0, "range_over_the_functionals": [0, 5]}, "300 °C": {"r²SCAN+rVV10": 4, "range_over_the_functionals": [4, 8]}}, "in_r²SCAN+rVV10": {"geometry": {"about": "A bond here is a distance within 0.4 Å of the sum of two covalent radii, or 0.3 Å with H.", "binding": "Its N is bonded to 1 Zr of the surface.", "bonds_to_the_surface": {"adsorbate N (which had bonds to 2 C and 1 Si) to surface Zr (which had 5 N among its neighbours)": {"ang": [2.62], "bond_index_ICOBI": [0.24]}}, "height_of_its_lowest_N_over_the_outermost_N_and_Zr_ang": 2.61, "its_most_changed_bonds_free_and_adsorbed_ang": {"Si–N": [[1.735, 1.794]], "C–N": [[1.449, 1.477], [1.449, 1.477]]}, "angles_free_and_adsorbed_deg": {"at its bonded N": [[111.6, 120.0, 120.1], [107.2, 111.5, 111.5]]}, "largest_move_in_the_slab_but_for_H_ang": {"Zr": 0.08}, "shortest_distance_to_its_periodic_images_ang": 6.29}, "parts_of_the_energy_eV": {"straining_the_slab": 0.06, "straining_the_adsorbate": 0.3, "between_its_periodic_images_without_the_slab": 0.0, "joining_the_two_in_those_shapes": -1.74}, "rVV10's_term_within_the_whole_eV": -0.67, "bader_charges_e": {"net_on_the_adsorbate's_atoms": -0.15, "at_its_closest_bonds_before_and_after": {"adsorbate N (which had bonds to 2 C and 1 Si)": [-1.51, -1.48], "surface Zr (which had 5 N among its neighbours)": [1.99, 2.06]}}, "dipole_of_the_free_adsorbate_debye": 0.21, "work_function_clean_and_covered_eV": [2.29, 1.77], "d_band_centre_of_the_clean_site_from_the_fermi_level_eV": {"Zr": 1.4}, "other_relaxed_structures": [{"binding": "Its H is near enough to the surface's Zr for a long or partial bond.", "closest_bonds": ["adsorbate H (which had bonds to 1 C) to surface Zr (which had 5 N among its neighbours), 2.52 Å"], "energy_from_the_same_zero_eV": -0.96}], "structure": {"about": "In Å, from the slab's nearest atom, with z along the outward normal.", "cell_ang": [[11.67, 0.0, 0.0], [0.0, 11.67, 0.0], [0.0, 0.0, 28.0]], "adsorbate": ["Si -1.42 2.04 3.48", "C -0.23 0.66 3.03", "H 0.62 1.03 2.44", "H 0.17 0.17 3.92", "H -0.75 -0.12 2.46", "C -0.85 3.77 3.03", "H -0.66 4.38 3.92", "H -1.64 4.30 2.47", "H 0.07 3.76 2.44", "C -1.66 1.99 5.34", "H -2.36 2.75 5.70", "H -0.70 2.18 5.82", "H -2.01 1.02 5.69", "C -3.53 0.41 3.04", "N -2.99 1.73 2.67", "C -4.00 2.74 3.04", "H -2.86 -0.39 2.73", "H -4.49 0.28 2.52", "H -3.73 0.33 4.12", "H -3.68 3.74 2.73", "H -4.21 2.74 4.12", "H -4.94 2.50 2.53"], "nearest_atoms_of_the_slab": ["Zr 0.00 0.00 0.00", "Zr -0.89 4.48 0.00", "Zr -2.71 1.79 0.07", "N -4.95 1.34 0.11", "N -2.25 -0.46 0.12", "N -3.15 4.04 0.12", "Zr -4.49 -0.91 -0.02", "Zr -5.39 3.59 -0.01", "N -0.45 2.24 0.12", "N 2.24 0.45 0.13", "N 1.35 4.93 0.13", "Zr 1.80 2.69 -0.03", "N 0.45 -2.25 0.13", "N -1.35 6.73 0.13", "N -6.74 -1.35 0.13", "N -7.63 3.14 0.13", "Zr -1.80 -2.70 -0.01", "Zr -3.59 6.29 -0.01", "Zr -7.19 0.89 -0.01"]}}, "as_the_other_functionals_relaxed_it": {"rev-vdW-DF2": {"lattice_longer_by_percent": 0.0, "bond_from_its_N_to_Zr_ang": 2.63}, "vdW-DF2": {"lattice_longer_by_percent": 2.4, "bond_from_its_N_to_Zr_ang": 2.82}}, "orbital_levels_from_the_vacuum_eV": {"about": "An empty level within 1.2 eV of the vacuum is left out.", "r²SCAN+rVV10": {"free_adsorbate": {"highest_filled": -4.97}}}, "runs_below": "They are those on the slab with its adsorbate, and any that ran out of memory. The references' had like inputs, and are left out with their warnings. The first steps were stopped after six on purpose, which the DFT code can call a failure.", "run_times": ["relaxations with a learned potential, and not DFT (126 atoms): 44 s on one shared H100.", "search for poses with the learned potential PET-MAD-S 1.6.0 and D3 (126 atoms): 1,596 s on 16 vCPUs (AMD EPYC).", "r²SCAN+rVV10 first steps from several poses in the DFT code, 3 runs (126 atoms): 717 to 2,176 s each on 8 vCPUs (AMD EPYC, Intel Xeon).", "r²SCAN+rVV10 relaxation, 3 runs (126 atoms): 394 to 619 s each on 8 vCPUs (AMD EPYC, Intel Xeon).", "r²SCAN+rVV10 single point, 2 runs (126 atoms): 568 to 1,290 s each on 16 vCPUs (Intel Xeon).", "rev-vdW-DF2 relaxation (126 atoms): 1,895 s on 8 vCPUs (Intel Xeon).", "rev-vdW-DF2 single point (126 atoms): 85 s on 16 vCPUs (AMD EPYC).", "vdW-DF2 relaxation (126 atoms): 1,034 s on 8 vCPUs (Intel Xeon).", "vdW-DF2 single point (126 atoms): 141 s on 16 vCPUs (Intel Xeon)."]}